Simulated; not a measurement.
{"formula": "Ti3NbS6", "space_group": "R-3", "property": "plasma frequency and Fermi velocity", "method": {"name": "r²SCAN", "program": "The DFT code and BoltzTraP2 26.3.1", "known_error": "In our tests on 28 metals, its plasma frequencies missed the measured ones by 13% in the median and were mostly too high, most of all in the magnets Fe and FeSn, at 1.7 and 2.6 times the measured."}, "notes": ["BoltzTraP2 interpolated the bands from 892 irreducible k-points. The sums over the Fermi surface are at 300 K, without spin–orbit coupling. The plasma frequency is Drude's, unscreened. All electrons are taken to have one mean free path λ, which isn't calculated. Correlations that make electrons heavier are left out.", "These are the figures of the magnetic order that is given, and can change much with that order.", "The remaining notes are on the crystal's structure and ground state.", "r²SCAN can give a metal moments that are too large, or that the real one lacks, and can choose the wrong order."], "caution": "The crystal's structure or ground state is in some doubt; see the notes after the results.", "values": {"plasma_frequency_eV": 1.76, "rms_fermi_velocity_1e5_m_per_s": 2.15, "resistivity_times_mean_free_path_1e-16_ohm_m2": 37.4, "lowest_plasma_frequency_eV": 1.02, "highest_plasma_frequency_eV": 2.03, "resistivity_times_mean_free_path_along_best_axis_1e-16_ohm_m2": 29.2, "resistivity_times_mean_free_path_along_worst_axis_1e-16_ohm_m2": 85.3}, "structure": {"cell": {"a": 5.984, "c": 17.544}, "sites": [["Ti", "3a", 0, 0, 0], ["Ti", "6c", 0, 0, 0.3336], ["Nb", "3b", 0, 0, 0.5], ["S", "18f", 0.0015, 0.3378, 0.5846]], "relaxed_in": "r²SCAN", "starting_structure": "a calculated one from the Open Quantum Materials Database"}, "ground_state": {"method": "r²SCAN", "program": "dft", "energy_above_hull_meV_per_atom": 87, "magnetic_order": "antiferromagnetic", "kind_of_order_is_decided_in_this_method": false}, "notes_on_the_results": {"notes": ["The plasma frequency is 2.03 eV in the ab plane and 1.02 along c, with a root mean square of 1.76. On their own k-mesh, these sums have 0.46 states per eV and atom at the Fermi level.", "The resistivity times λ is 29.2 × 10⁻¹⁶ Ω m² in the ab plane and 85.3 along c, with a harmonic mean of 37.4.", "The remaining notes are on the crystal's structure and ground state.", "The magnetic order is undecided, since the lowest states are too close to rank with confidence."]}, "run_times": {"this_property": ["r²SCAN single point with band energies, 8 runs (20 atoms, 392 k-points, spin-polarised): from 24 s (bands at 46 k-points) to 2.7 min (bands at 320 k-points) on 16 vCPUs, summing to 13 min.", "BoltzTraP2, band interpolation and Boltzmann transport, 4 runs (20 atoms): from 4 s (16 bands, 290 irreducible k-points) to 10 s (18 bands, 892 irreducible k-points) on 4 vCPUs (AMD EPYC), summing to 29 s.", "Together these used 3.6 vCPU-hours."]}}